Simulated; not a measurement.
{"formula": "Be2GeSiP4", "space_group": "I-4", "property": "point defect", "of": {"defect": "Si vacancy"}, "method": {"name": "HSE06 supercell at one k-point, with the atoms held where r²SCAN left them after a search in PBEsol, and corrected for its size", "program": "VASP 6.6.1, with our DFT code for the band gap and the permittivities, and pydefect 0.10.1 for the correction", "known_error": "This sort of defect wasn't checked systematically, but donors' levels deeper than 0.1 eV were 0.3 eV from measured ones on average, and anion vacancies' 0.5 eV."}, "notes": ["Charges from +2 to −4 were calculated, in a supercell of 48 atoms whose images lie 9.6 Å apart. There, at one mean-value k-point, away from Γ, VASP relaxed 42 defect structures with PBEsol, and then, with r²SCAN, the best at each charge that the defect held. A relaxation stops, often at its first step in the second functional, once it is predicted to gain under 4 meV more in the first or 8 meV in the second, and that gain is counted. One that runs out of steps may have up to 50 meV left. The size correction (after Kumagai and Oba) uses a static permittivity of 10.2 to 10.6 by axis."], "caution": "Some of these results are doubtful; see the notes after them.", "values": {"host_band_gap_eV": 1.58, "stable_charges": [2, 1, 0], "transition_levels": [{"charges": "+2/+1", "above_valence_band_eV": 0.17, "below_conduction_band_eV": 1.41}, {"charges": "+1/0", "above_valence_band_eV": 0.52, "below_conduction_band_eV": 1.06}]}, "structure": {"cell": {"a": 5.152, "c": 10.293}, "sites": [["Be", "2a", 0, 0, 0], ["Be", "2c", 0, 0.5, 0.25], ["Ge", "2b", 0, 0, 0.5], ["Si", "2d", 0, 0.5, 0.75], ["P", "8g", 0.2306, 0.2437, 0.1274]], "relaxed_in": "r²SCAN", "starting_structure": "a calculated one from the Open Quantum Materials Database"}, "ground_state": {"method": "r²SCAN", "program": "our DFT code", "energy_above_hull_meV_per_atom": 0, "magnetic_order": "none"}, "notes_on_the_results": {"notes": ["VASP then ran HSE06 on three of the defect's structures and on the perfect cell, with the atoms held. Those are the states that were stable in r²SCAN or might become so, and the hybrid hasn't tested any other charge. The valence-band top is the perfect cell's highest level, moved by r²SCAN's step from its k-point to the true top, and the gap of 1.6 eV is HSE06's by our DFT code.", "As the Fermi level rises through the gap, the defect's charge goes from +2 to +1, then 0. (+2/+1) lies 0.17 eV above the valence-band top and 1.41 eV below the conduction-band bottom. (+1/0) lies 0.52 eV above the valence-band top and 1.06 eV below the conduction-band bottom. No negative state was found to be stable in the gap.", "Counting from the valence-band top, the study from r²SCAN's energies, in the same gap, has (+2/+1) at 0.11 eV; (+1/0) at 0.53 eV.", "At a charge of 0, one P atom nearby moves 2.2 Å, into the empty site, and then has 3 P at 2.23 Å. At a charge of +1, with one unpaired electron and 46% of the atoms' spin on one Ge, one P atom nearby moves 2.2 Å, into the empty site, and then has 3 P at 2.23 Å. At a charge of +2, one P atom nearby moves 2.1 Å, into the empty site, and then has 3 P at 2.23 Å.", "At a charge of −2 or above, the vacancy's holes can bond the anions around it in many ways. So further starting structures brought those anions together, or moved one towards the empty site. The most promising new structures, if any, were also relaxed in r²SCAN, and count where it finds them clearly lower. A still lower one isn't ruled out. That near the valence-band top, and at so high a charge, (+2/+1) may not lie in the gap at all, given the error of the correction for the cell's size.", "At a charge of 0, +1 and +2 it has in effect become P on Si's site beside a vacancy of P. No barrier to that change was calculated, so a plain vacancy may persist, with other levels. Only the nearest neighbours are listed, so longer bonds may be left out.", "The remaining notes are on the crystal's structure and ground state.", "At its size, the gap in r²SCAN is typically 20 to 40% too narrow, by our tests, and can be under half the real one."]}, "run_times": {"this_property": ["Our DFT code, r²SCAN single point (8 atoms, 75 k-points): 7 s on 4 vCPUs (AMD EPYC).", "Our DFT code, HSE06 single point with band energies (8 atoms, 128 k-points, bands at 2 k-points): 36 s on 16 vCPUs (AMD EPYC).", "Our DFT code, r²SCAN single point with band energies (8 atoms, 128 k-points, bands at 4 k-points): 7 s on 4 vCPUs (AMD EPYC).", "Our DFT code, r²SCAN DFPT Γ-point phonons, permittivity and Born charges with their ground state (8 atoms, 128 k-points, 432-point k-mesh for the density and further k-points of its own for the field's response): 24 s on 16 vCPUs (AMD EPYC).", "pydefect, finite-size charge corrections, 44 runs: 2 to 3 s each on 4 vCPUs, summing to 98 s.", "Its runs, timed or not, include those on the perfect crystal, and the semilocal search for the defect's structures."]}}